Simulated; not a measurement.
{"material": "amorphous Si₇₉Al₁₄La₇ oxide", "family": "silicate, aluminate and oxynitride glasses", "design": {"Al": 14, "Mg": 0, "Sr": 0, "La": 7, "Y": 0, "Sc": 0, "Ta": 0, "Ti": 0, "nitrogen": 0}, "nominal_atomic_percent": {"Si": 27.29, "Al": 4.84, "La": 2.42, "O": 65.46}, "method": "A learned potential (a NEP fitted to r²SCAN) cooled 16 melts of about 401 atoms from 3990 K at 7 K/ps in LAMMPS. Anions were kept from pairing in the melts, and any percentage of N in the name is of the anions. The densities and neighbours are the potential's, at 300 K, over the 16 that stayed amorphous. The mean coordination counts the anions around a cation, which lie within 2.4 Å of Al, 3.2 Å of La and 2.1 Å of Si. The neighbours are counted in the same way. The rest are means over small cells, which the potential quenched faster. r²SCAN in the DFT code relaxed the atoms without spin, in a cell whose volume the potential had set, and HSE06 was run on the result. A gap lies between a cell's highest filled and lowest empty levels at Γ, so tail and defect states count. The formation energy is from the elements' crystals and O₂ and N₂ molecules, with no correction. The quench is many orders of magnitude faster than any real melt's, and the glass has no hydrogen or pores, so a deposited film may be denser or lighter. This composition may crystallise or unmix when it is really melted.", "check_against_measurements": {"summary": "This method's density was compared with 56 measurements on bulk silicate, aluminate and oxynitride glasses, of which 23 were new after the potential's last refit. It was 4% low on average and 11% low at worst, in the only glass with Ta, and a change between two glasses was off by 3.7% (root mean square). Only one glass had Ti, and every one with nitrogen also had Mg, Sr, Sc, Y or La. The number density is the same quantity over the known mean mass, so it has the same errors. No deposited film was compared, and nor was any gap, formation energy or coordination number.", "properties": {"density": {"bar": "met", "least_change_taken_as_resolved": "8%"}, "number density": {"bar": "met", "least_change_taken_as_resolved": "8%"}}}, "density_g_per_cm3": {"mean": 2.534, "standard_error": 0.01}, "atoms_per_nm3": {"mean": 66.952, "standard_error": 0.279}, "mean_coordination": {"mean": 4.193, "standard_error": 0.006}, "formation_energy_ev_per_atom": {"mean": -2.988, "standard_error": 0.005}, "r2scan_gap_ev": {"mean": 3.919, "standard_error": 0.248}, "hse06_gap_ev": {"mean": 5.785, "standard_error": 0.136}, "each_glass_density_g_per_cm3": [2.526, 2.474, 2.538, 2.527, 2.527, 2.558, 2.496, 2.551, 2.511, 2.568, 2.567, 2.528, 2.599, 2.476, 2.484, 2.62], "neighbours": {"Al": {"O": {"number": 4.029, "distance_angstrom": 1.773}}, "La": {"O": {"number": 6.697, "distance_angstrom": 2.604}}, "Si": {"O": {"number": 4.0, "distance_angstrom": 1.626}}}, "small_cells": {"asked": 6, "relaxed": 6, "with_hse06": 6, "whose_relaxation_ended_early": 0, "with_crystalline_order": 0}, "run_times": ["a learned potential's quench at 7 K/ps in LAMMPS, 4 melts to a run, 4 runs (400 to 402 atoms): 3,209 to 4,196 s each on 4 vCPUs (AMD EPYC, Intel Xeon).", "a learned potential's quench of 6 small cells in LAMMPS (81 atoms): 225 s on 4 vCPUs (AMD EPYC).", "r²SCAN relaxation, 6 runs (81 atoms): 45 to 60 s each on 16 vCPUs (AMD EPYC, Intel Xeon).", "r²SCAN single point, 6 runs (81 atoms): 5 to 12 s each on 16 vCPUs (AMD EPYC, Intel Xeon).", "HSE06 single point, 6 runs (81 atoms): 14 to 34 s each on 16 vCPUs (AMD EPYC, Intel Xeon)."]}